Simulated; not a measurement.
{"formula": "TlICl5", "space_group": "C2/c", "property": "plasma frequency and Fermi velocity", "method": {"name": "r²SCAN+rVV10", "program": "The DFT code and BoltzTraP2 26.3.1", "known_error": "In our tests on 28 metals, its plasma frequencies missed the measured ones by 13% in the median and were mostly too high, most of all in the magnets Fe and FeSn, at 1.7 and 2.6 times the measured."}, "notes": ["BoltzTraP2 interpolated the bands from 404 irreducible k-points. The sums over the Fermi surface are at 300 K, without spin–orbit coupling. The plasma frequency is Drude's, unscreened. All electrons are taken to have one mean free path λ, which isn't calculated. Correlations that make electrons heavier are left out."], "caution": "Some of these results are doubtful; see the notes after them.", "structure": {"cell": {"a": 14.092, "b": 5.204, "c": 11.753, "beta": 101.45}, "sites": [["Tl", "4e", 0, 0.403, 0.25], ["I", "4c", 0.25, 0.25, 0], ["Cl", "4e", 0, -0.1004, 0.25], ["Cl", "8f", 0.0844, 0.2939, 1.0442], ["Cl", "8f", 0.2115, 0.6045, 0.8503]], "relaxed_in": "r²SCAN+rVV10", "starting_structure": "a calculated one from the Alexandria database"}, "values": {"plasma_frequency_eV": 2.18, "rms_fermi_velocity_1e5_m_per_s": 7.56, "resistivity_times_mean_free_path_1e-16_ohm_m2": 78.2, "lowest_plasma_frequency_eV": 0.13, "highest_plasma_frequency_eV": 3.77, "resistivity_times_mean_free_path_along_best_axis_1e-16_ohm_m2": 26.3, "resistivity_times_mean_free_path_along_worst_axis_1e-16_ohm_m2": null}, "ground_state": {"method": "r²SCAN+rVV10", "program": "dft", "energy_above_hull_meV_per_atom": 96, "magnetic_order": "none"}, "notes_on_the_results": {"notes": ["The plasma frequency is 3.77 eV along b, 0.32 at 19° from a and 0.13 at 19° from the normal to the ab plane, with a root mean square of 2.18. On their own k-mesh, these sums have 0.096 states per eV and atom at the Fermi level.", "The resistivity times λ is 26.3 × 10⁻¹⁶ Ω m² along b, 3800 at 17° from a and 23000 at 17° from the normal to the ab plane, with a harmonic mean of 78.2. A product of over 999 isn't given as a value, since it is only rough, and the k-mesh's noise can make it far too low.", "A plasma frequency under 0.2 eV may be mostly the k-mesh's noise.", "Its free electrons move almost only along one direction. Such a metal often opens a gap by a Peierls distortion, which needs a larger cell or less symmetry than the relaxation allows.", "The remaining notes are on the crystal's structure and ground state.", "The crystal's relaxation moved far from the starting structure.", "The crystal's strongest bonds, judged by their lengths, formed layers before its relaxation, and now form a three-dimensional network.", "In our runs, under 1% of the halogen-rich crystals that began from a measured structure were metals without moments. So the real crystal may distort, split its valences or take moments, and have a gap, though HSE06 seldom opened one in such a metal's own structure."]}, "run_times": {"this_property": ["r²SCAN+rVV10 single point with band energies, 5 runs (14 atoms, 120 k-points): from 19 s (bands at 58 k-points) to 86 s (bands at 320 k-points) on 16 vCPUs (Intel Xeon), summing to 3.3 min.", "BoltzTraP2, band interpolation and Boltzmann transport, 3 runs (14 atoms, 4 bands): from 3 s (58 irreducible k-points) to 3 s (404 irreducible k-points) on 4 vCPUs, summing to 9 s.", "Together these used 53 vCPU-minutes."]}}